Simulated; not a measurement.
{"formula": "La3TaO7", "space_group": "Cmcm", "property": "spin–orbit splittings at the band edges", "method": {"name": "r²SCAN with spin–orbit coupling", "program": "dft", "known_error": "In our tests on 11 semiconductors with no atom heavier than tellurium, r²SCAN's split-off energies were typically 5% under the measured ones (in Carrier and Wei, arXiv:cond-mat/0403409), while its gaps are usually too narrow, and its spin splittings have had only one test against measurement (Sakano et al., arXiv:1205.3005)."}, "notes": ["The bands, and so the gap, were made self-consistent with spin–orbit coupling, with no atom moved.", "The crystal has an inversion, which with time reversal keeps every level twofold, so no band's spins are split.", "Coordinates of k are in the reciprocal axes of the conventional cell.", "The remaining notes are on the crystal's structure and ground state.", "In a wide-gap oxide of Ti, V, Nb, Ta, Mo or W, the gap in r²SCAN is typically 0 to 15% below the measured edge of absorption, by our tests."], "caution": "The crystal's structure or ground state is in some doubt; see the notes after the results.", "values": {"r²SCAN_gap_without_the_coupling_eV": 3.98, "r²SCAN_gap_with_the_coupling_eV": 3.95, "valence_top_at": "zone-boundary point k = (1, 0, 0)", "conduction_bottom_at": "Γ", "valence_spin_splitting_meV": 0, "valence_spin_splitting_coefficient_α_eV_Å": 0, "conduction_spin_splitting_meV": 0, "conduction_spin_splitting_coefficient_α_eV_Å": 0}, "measured": ["Measured: band gap 4.6 eV (orthorhombic weberite)."], "structure": {"cell": {"a": 11.198, "b": 7.58, "c": 7.778}, "sites": [["La", "4a", 0, 0, 0], ["La", "8g", 0.2269, 0.2982, 0.25], ["Ta", "4b", 0, 0.5, 0], ["O", "4c", 0, 0.4375, 0.25], ["O", "8g", 0.1301, 0.0246, 0.25], ["O", "16h", 0.1242, 0.315, 0.533]], "relaxed_in": "r²SCAN", "starting_structure": "a calculated one from the Materials Project"}, "ground_state": {"method": "r²SCAN", "program": "dft", "energy_above_hull_meV_per_atom": 0, "magnetic_order": "none"}, "notes_on_the_results": {"notes": ["Without the coupling, neither edge is a threefold level that lies clear of the other bands, so no split-off energy is given.", "The remaining notes are on the crystal's structure and ground state.", "Learned potentials relaxed some other structures of this formula and put them higher, and DFT didn't calculate them, so one may still be lower."]}, "run_times": {"this_property": ["r²SCAN+SOC single point with band energies (22 atoms, 36 k-points, with a search for the band edges): 9.8 min on 16 vCPUs (AMD EPYC)."]}}